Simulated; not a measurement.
{"material": "Ba₀.₅Sr₀.₅HfO₃/SrSnO₃ on SrSnO₃(001)", "family": "junctions of perovskite oxides", "design": {"substrate": "SrSnO3", "face": "001", "first": "Ba0.5Sr0.5HfO3", "second": "SrSnO3"}, "junction": "Ba₀.₅Sr₀.₅HfO₃/SrSnO₃ on SrSnO₃(001)", "structure": "perovskite", "substrate": "SrSnO₃", "face": "(001)", "method": {"program": "dft", "version": "0.2.0 for most permittivities and relaxations of superlattices", "settings": "PAW at 520 eV. Each layer is relaxed in r²SCAN as a strained bulk crystal. Its band edges are those of a dielectric-dependent hybrid, which is PBE0 with its share of exact exchange set once to the inverse of the layer's electronic permittivity in r²SCAN. r²SCAN adds the shifts from a finer k-mesh and from spin–orbit coupling. The potentials at the atoms of an r²SCAN superlattice line up the two layers, whose middles are held while the interfaces relax, and the barriers are the mean of its two interfaces'."}, "check_against_measurements": {"summary": "The barrier for holes was compared with five measured junctions (Schafranek et al., 2011; Treske et al., 2015; Baniecki et al., 2017; Kim et al., 2019; Hoffmann et al., 2026), which are too few for a verdict. Two of the five are photoemission values that their authors think 0.3 and 0.4 eV too small, and two more junctions were left out since laboratories disagree. Its mean error was 0.58 eV in a value, more than the measured values' mean size of 0.34 eV, and 0.43 eV in a change between two junctions, which beats predicting no change (0.73 eV) only through one of the five. Two barriers calculated as 1.1 eV were measured as 0.16 and 0.30 eV, and one calculated as −0.54 eV as 0.15 eV. HSE06, which hadn't been chosen beforehand, did better on the same five, with 0.37 eV in a value and 0.16 eV in a change. The barrier for electrons did worse than predicting no change, with a mean error of 1.2 eV on six junctions, whose values were derived from valence offsets and gaps, or from tunnelling fits that their authors call underestimates (Kim et al., 2017 and 2019; Cho et al., 2021). Alloys and the gaps are unchecked.", "properties": {"barrier for holes": {"bar": "missed, with too few cases, an error in a change of 0.43 eV, against a bar of 0.35 and 0.73 for predicting no change, and an error in a value of 0.58 eV, against a bar of 0.17", "least_change_taken_as_resolved": "0.75 eV"}}, "failed": {"barrier for electrons": "an error in a change of 0.83 eV, against a bar of 0.13 and 0.27 for predicting no change"}}, "warnings": "An alloy is one small ordered cell, the interfaces are undoped, and the atoms don't vibrate. Whether a layer could be grown, or would relax its strain, separate or take another structure, is untested. Each bulk layer keeps a centre of inversion, so a ferroelectric is calculated unpolarised. The superlattice's free planes can polarise. In five junctions with a titanate, barring their moves in the plane changed the r²SCAN line-up by up to 0.05 eV. Relaxed in the DFT code's r²SCAN, eleven alloys' lattice constants lay from 0.1% below to 0.8% above the interpolated ones, so an alloy's strains can be out by that much. Two B cations in equal amounts are in rock-salt order, whose gap may be far from a random alloy's. The layers share an AO plane at one interface and a BO₂ plane at the other, and the barriers are the mean of the two. Those planes leave no charge even where the cations' valences differ, so any electron gas is left out.", "definitions": "The barrier for electrons is the second layer's conduction edge less the first's, and that for holes is the first's valence edge less the second's. Of the four methods, the last is the result, and the only one that the check against measurements speaks of. The substrate only sets the lattice in the plane. Strain is positive under tension, against a lattice that in an alloy is interpolated linearly between calculated ones.", "barriers_from_the_first_layer_into_the_second_eV": {"r²SCAN": {"electrons": -1.852, "holes": -0.029}, "HSE06": {"electrons": -2.05, "holes": 0.079}, "dielectric-dependent hybrid": {"electrons": -2.038, "holes": 0.172}, "that hybrid with spin–orbit coupling": {"electrons": -1.947, "holes": 0.241}}, "calculated_alignment": "staggered (type II)", "layers": [{"material": "Ba₀.₅Sr₀.₅HfO₃", "is_an_ordered_model_of_an_alloy": true, "strains_along_the_cell_vectors_in_the_plane_percent": [-2.07, -2.07], "principal_strains_in_the_plane_percent": [-2.07, -2.07], "strain_along_the_growth_percent": 1.88, "mean_bonds_A": {"Hf–O": 2.072}, "mean_B_O_B_angles_degrees": {"in the plane": 159.9, "across the plane": 180.0}, "electronic_permittivity_r2scan": 4.23, "share_of_exact_exchange": 0.236, "orbitals_of_the_edges_r2scan": {"valence": {"O 2p": 0.979, "Ba 5p": 0.01}, "conduction": {"O 2p": 0.021, "Hf 5d": 0.978}}, "gap_eV": {"r²SCAN": 4.512, "HSE06": 5.514, "dielectric-dependent hybrid": 6.142, "that hybrid with spin–orbit coupling": 5.987}, "structure_before_relaxing_A": {"symbols": ["O", "O", "O", "O", "O", "O", "O", "O", "O", "O", "O", "O", "Hf", "Hf", "Hf", "Hf", "Ba", "Sr", "Ba", "Sr"], "cell": [[5.723, 0.0, 0.0], [0.0, 5.723, 0.0], [0.0, 0.0, 8.368395]], "positions": [[1.287675, 1.573825, -0.209227], [4.149175, 1.287675, 0.209227], [1.573825, 4.435325, -0.209227], [4.435325, 4.149175, 0.209227], [0.286127, 0.0, 2.092099], [2.575373, 2.8615, 2.092099], [1.573825, 1.287675, 4.393424], [4.435325, 1.573825, 3.974971], [1.287675, 4.149175, 4.393424], [4.149175, 4.435325, 3.974971], [-0.286127, 0.0, 6.276296], [3.147627, 2.8615, 6.276296], [0.0, 0.0, 0.0], [2.8615, 2.8615, 0.0], [0.0, 0.0, 4.184198], [2.8615, 2.8615, 4.184198], [2.8615, 0.0, 2.092099], [0.0, 2.8615, 2.092099], [2.8615, 0.0, 6.276296], [0.0, 2.8615, 6.276296]]}, "structure_after_relaxing_A": {"symbols": ["O", "O", "O", "O", "O", "O", "O", "O", "O", "O", "O", "O", "Hf", "Hf", "Hf", "Hf", "Ba", "Sr", "Ba", "Sr"], "cell": [[5.723, 0.0, 0.0], [0.0, 5.723, 0.0], [0.0, -5.1e-05, 8.419287]], "positions": [[1.158302, 1.703146, 8.419425], [4.058642, 1.197143, -9.5e-05], [1.664358, 4.525806, 8.419382], [4.564698, 4.019803, -0.000138], [-0.00014, -1.3e-05, 2.104822], [2.861698, 2.861487, 2.104822], [1.664358, 1.197117, 4.209549], [4.564698, 1.703171, 4.209782], [1.158302, 4.019778, 4.209505], [4.058642, 4.525832, 4.209738], [5.72314, -3.8e-05, 6.314465], [2.861302, 2.861462, 6.314465], [-0.0, 0.0, -0.0], [2.8615, 2.8615, -0.0], [-0.0, -2.5e-05, 4.209643], [2.8615, 2.861475, 4.209643], [2.861519, -1.3e-05, 2.104822], [-7.5e-05, 2.861487, 2.104822], [2.861481, -3.8e-05, 6.314465], [7.5e-05, 2.861462, 6.314465]]}}, {"material": "SrSnO₃", "is_an_ordered_model_of_an_alloy": false, "strains_along_the_cell_vectors_in_the_plane_percent": [0.0, 0.0], "principal_strains_in_the_plane_percent": [0.0, 0.0], "strain_along_the_growth_percent": -0.06, "mean_bonds_A": {"Sn–O": 2.06}, "mean_B_O_B_angles_degrees": {"in the plane": 158.3, "across the plane": 158.1}, "electronic_permittivity_r2scan": 3.98, "share_of_exact_exchange": 0.251, "orbitals_of_the_edges_r2scan": {"valence": {"O 2p": 0.992, "Sr 4p": 0.006}, "conduction": {"O 2s": 0.236, "O 2p": 0.208, "Sn 5s": 0.456, "Sr 4s": 0.007, "Sr 5s": 0.092}}, "gap_eV": {"r²SCAN": 2.631, "HSE06": 3.542, "dielectric-dependent hybrid": 4.276, "that hybrid with spin–orbit coupling": 4.281}, "structure_before_relaxing_A": {"symbols": ["O", "O", "O", "O", "O", "O", "O", "O", "O", "O", "O", "O", "Sn", "Sn", "Sn", "Sn", "Sr", "Sr", "Sr", "Sr"], "cell": [[5.723, 0.0, 0.0], [0.0, 5.723, 0.0], [0.0, 0.0, 8.094]], "positions": [[1.287675, 1.573825, -0.202339], [4.149175, 1.287675, 0.202339], [1.573825, 4.435325, -0.202339], [4.435325, 4.149175, 0.202339], [0.286166, 0.0, 2.0235], [2.575334, 2.8615, 2.0235], [1.287675, 1.573825, 4.249339], [4.149175, 1.287675, 3.844661], [1.573825, 4.435325, 4.249339], [4.435325, 4.149175, 3.844661], [-0.286166, 0.0, 6.0705], [3.147666, 2.8615, 6.0705], [0.0, 0.0, 0.0], [2.8615, 2.8615, 0.0], [0.0, 0.0, 4.047], [2.8615, 2.8615, 4.047], [2.8615, 0.0, 2.0235], [0.0, 2.8615, 2.0235], [2.8615, 0.0, 6.0705], [0.0, 2.8615, 6.0705]]}, "structure_after_relaxing_A": {"symbols": ["O", "O", "O", "O", "O", "O", "O", "O", "O", "O", "O", "O", "Sn", "Sn", "Sn", "Sn", "Sr", "Sr", "Sr", "Sr"], "cell": [[5.723, 0.0, 0.0], [0.0, 5.723, 0.0], [0.0, 0.0, 8.089537]], "positions": [[1.243903, 1.615774, 7.803698], [4.105403, 1.245726, 0.285839], [1.617597, 4.477274, 7.803698], [4.479097, 4.107226, 0.285839], [0.38416, 0.076092, 2.022384], [2.47734, 2.937592, 2.022384], [1.243903, 1.615774, 4.330608], [4.105403, 1.245726, 3.758929], [1.617597, 4.477274, 4.330608], [4.479097, 4.107226, 3.758929], [5.33884, -0.076092, 6.067153], [3.24566, 2.785408, 6.067153], [0.0, 0.0, -0.0], [2.8615, 2.8615, -0.0], [-0.0, 0.0, 4.044769], [2.8615, 2.8615, 4.044769], [2.892675, -0.151391, 2.022384], [-0.031175, 2.710109, 2.022384], [2.830325, 0.151391, 6.067153], [0.031175, 3.012891, 6.067153]]}}], "superlattice": {"thicknesses_A": {"Ba₀.₅Sr₀.₅HfO₃": 23.2, "SrSnO₃": 26.3}, "atoms_held": [1, 3, 6, 8, 11, 14, 17, 20, 23, 26, 29, 31, 34, 36, 39, 42, 45, 48, 51, 53, 56, 59, 63, 66, 70, 73, 76, 79, 82, 85, 89, 92, 95, 98, 102, 105, 108, 111, 115, 118], "structure_before_relaxing_A": {"symbols": ["O", "O", "O", "O", "O", "O", "O", "O", "O", "O", "O", "O", "O", "O", "O", "O", "O", "O", "O", "O", "O", "O", "O", "O", "O", "O", "O", "O", "O", "O", "O", "O", "O", "Hf", "Hf", "Hf", "Hf", "Hf", "Hf", "Hf", "Hf", "Hf", "Hf", "Hf", "Ba", "Ba", "Ba", "Sr", "Sr", "Sr", "Ba", "Ba", "Sr", "Sr", "Sr", "O", "O", "O", "O", "O", "O", "O", "O", "O", "O", "O", "O", "O", "O", "O", "O", "O", "O", "O", "O", "O", "O", "O", "O", "O", "O", "O", "O", "O", "O", "O", "O", "O", "O", "O", "O", "O", "O", "O", "Sn", "Sn", "Sn", "Sn", "Sn", "Sn", "Sn", "Sn", "Sn", "Sn", "Sn", "Sn", "Sn", "Sr", "Sr", "Sr", "Sr", "Sr", "Sr", "Sr", "Sr", "Sr", "Sr", "Sr", "Sr", "Sr"], "cell": [[5.723, 0.0, 0.0], [0.0, 5.723, 0.0], [0.0, -0.00014, 49.444034]], "positions": [[1.158302, 1.703197, 0.000138], [1.158302, 1.703146, 8.419425], [1.158302, 1.703095, 16.838712], [4.058642, 1.197092, 8.419192], [4.058642, 1.197041, 16.838479], [1.664358, 4.525857, 9.5e-05], [1.664358, 4.525806, 8.419382], [1.664358, 4.525755, 16.838669], [4.564698, 4.019752, 8.419149], [4.564698, 4.019701, 16.838436], [5.72286, 5.722987, 2.104822], [5.72286, 5.722936, 10.524109], [5.72286, 5.722885, 18.943396], [2.861698, 2.861487, 2.104822], [2.861698, 2.861436, 10.524109], [2.861698, 2.861385, 18.943396], [1.664358, 1.197117, 4.209549], [1.664358, 1.197066, 12.628836], [1.664358, 1.197015, 21.048123], [4.564698, 1.703171, 4.209782], [4.564698, 1.70312, 12.629069], [4.564698, 1.703069, 21.048356], [1.158302, 4.019778, 4.209505], [1.158302, 4.019727, 12.628792], [1.158302, 4.019676, 21.048079], [4.058642, 4.525832, 4.209738], [4.058642, 4.525781, 12.629025], [4.058642, 4.52573, 21.048312], [0.00014, 5.722962, 6.314465], [0.00014, 5.722911, 14.733752], [2.861302, 2.861462, 6.314465], [2.861302, 2.861411, 14.733752], [2.861302, 2.86136, 23.153039], [0.0, -0.0, 0.0], [0.0, 5.722949, 8.419287], [0.0, 5.722898, 16.838574], [2.8615, 2.861449, 8.419287], [2.8615, 2.861398, 16.838574], [0.0, 5.722975, 4.209643], [0.0, 5.722924, 12.62893], [0.0, 5.722873, 21.048217], [2.8615, 2.861475, 4.209643], [2.8615, 2.861424, 12.62893], [2.8615, 2.861373, 21.048217], [2.861519, 5.722987, 2.104822], [2.861519, 5.722936, 10.524109], [2.861519, 5.722885, 18.943396], [5.722925, 2.861487, 2.104822], [5.722925, 2.861436, 10.524109], [5.722925, 2.861385, 18.943396], [2.861481, 5.722962, 6.314465], [2.861481, 5.722911, 14.733752], [7.5e-05, 2.861462, 6.314465], [7.5e-05, 2.861411, 14.733752], [7.5e-05, 2.86136, 23.153039], [1.243903, 1.615634, 24.889584], [1.243903, 1.615634, 32.979121], [1.243903, 1.615634, 41.068658], [4.105403, 1.245586, 25.461262], [4.105403, 1.245586, 33.550799], [4.105403, 1.245586, 41.640336], [4.105403, 1.245726, 0.285839], [1.617597, 4.477134, 24.889584], [1.617597, 4.477134, 32.979121], [1.617597, 4.477134, 41.068658], [4.479097, 4.107086, 25.461262], [4.479097, 4.107086, 33.550799], [4.479097, 4.107086, 41.640336], [4.479097, 4.107226, 0.285839], [0.38416, 0.075952, 27.197807], [0.38416, 0.075952, 35.287344], [0.38416, 0.075952, 43.376881], [2.47734, 2.937452, 27.197807], [2.47734, 2.937452, 35.287344], [2.47734, 2.937452, 43.376881], [1.243903, 1.615634, 29.506031], [1.243903, 1.615634, 37.595568], [1.243903, 1.615634, 45.685105], [4.105403, 1.245586, 28.934352], [4.105403, 1.245586, 37.023889], [4.105403, 1.245586, 45.113426], [1.617597, 4.477134, 29.506031], [1.617597, 4.477134, 37.595568], [1.617597, 4.477134, 45.685105], [4.479097, 4.107086, 28.934352], [4.479097, 4.107086, 37.023889], [4.479097, 4.107086, 45.113426], [5.33884, 5.646768, 23.153039], [5.33884, 5.646768, 31.242576], [5.33884, 5.646768, 39.332113], [5.33884, 5.646768, 47.42165], [3.24566, 2.785268, 31.242576], [3.24566, 2.785268, 39.332113], [3.24566, 2.785268, 47.42165], [0.0, 5.72286, 25.175423], [0.0, 5.72286, 33.26496], [0.0, 5.72286, 41.354497], [2.8615, 2.86136, 25.175423], [2.8615, 2.86136, 33.26496], [2.8615, 2.86136, 41.354497], [2.8615, 2.8615, -0.0], [0.0, 5.72286, 29.220192], [0.0, 5.72286, 37.309729], [0.0, 5.72286, 45.399266], [2.8615, 2.86136, 29.220192], [2.8615, 2.86136, 37.309729], [2.8615, 2.86136, 45.399266], [2.892675, 5.571469, 27.197807], [2.892675, 5.571469, 35.287344], [2.892675, 5.571469, 43.376881], [5.691825, 2.709969, 27.197807], [5.691825, 2.709969, 35.287344], [5.691825, 2.709969, 43.376881], [2.830325, 0.151251, 23.153039], [2.830325, 0.151251, 31.242576], [2.830325, 0.151251, 39.332113], [2.830325, 0.151251, 47.42165], [0.031175, 3.012751, 31.242576], [0.031175, 3.012751, 39.332113], [0.031175, 3.012751, 47.42165]]}, "structure_after_relaxing_A": {"symbols": ["O", "O", "O", "O", "O", "O", "O", "O", "O", "O", "O", "O", "O", "O", "O", "O", "O", "O", "O", "O", "O", "O", "O", "O", "O", "O", "O", "O", "O", "O", "O", "O", "O", "Hf", "Hf", "Hf", "Hf", "Hf", "Hf", "Hf", "Hf", "Hf", "Hf", "Hf", "Ba", "Ba", "Ba", "Sr", "Sr", "Sr", "Ba", "Ba", "Sr", "Sr", "Sr", "O", "O", "O", "O", "O", "O", "O", "O", "O", "O", "O", "O", "O", "O", "O", "O", "O", "O", "O", "O", "O", "O", "O", "O", "O", "O", "O", "O", "O", "O", "O", "O", "O", "O", "O", "O", "O", "O", "O", "Sn", "Sn", "Sn", "Sn", "Sn", "Sn", "Sn", "Sn", "Sn", "Sn", "Sn", "Sn", "Sn", "Sr", "Sr", "Sr", "Sr", "Sr", "Sr", "Sr", "Sr", "Sr", "Sr", "Sr", "Sr", "Sr"], "cell": [[5.723, 0.0, 0.0], [0.0, 5.723, 0.0], [0.0, -0.00014, 49.444034]], "positions": [[1.262636, 1.644948, -0.129751], [1.158302, 1.703146, 8.419425], [1.153509, 1.708397, 16.817291], [4.058642, 1.197092, 8.419192], [4.065228, 1.210497, 16.868103], [1.647097, 4.499387, -0.180093], [1.664358, 4.525806, 8.419382], [1.664808, 4.532635, 16.817318], [4.564698, 4.019752, 8.419149], [4.553945, 4.031121, 16.856727], [5.845121, 5.74628, 2.118268], [5.72286, 5.722936, 10.524109], [5.782694, 5.684777, 18.949066], [2.671325, 2.878301, 2.11072], [2.861698, 2.861436, 10.524109], [2.761947, 2.869106, 18.949512], [1.660709, 1.191313, 4.262943], [1.664358, 1.197066, 12.628836], [1.692389, 1.178623, 21.197106], [4.538573, 1.68288, 4.148516], [4.564698, 1.70312, 12.629069], [4.59779, 1.73512, 20.894021], [1.145357, 4.012592, 4.289985], [1.158302, 4.019727, 12.628792], [1.170224, 4.031153, 21.126755], [4.067322, 4.506038, 4.158575], [4.058642, 4.525781, 12.629025], [4.022874, 4.569623, 21.035183], [-0.032942, 5.74697, 6.31758], [0.00014, 5.722911, 14.733752], [2.906649, 2.85972, 6.311872], [2.861302, 2.861411, 14.733752], [3.109494, 2.800914, 23.121644], [-0.001601, 0.019256, 0.024883], [0.0, 5.722949, 8.419287], [0.003478, 5.727798, 16.841075], [2.8615, 2.861449, 8.419287], [2.854079, 2.867257, 16.841504], [0.004968, 5.717849, 4.214704], [0.0, 5.722924, 12.62893], [-0.004834, 5.735293, 21.054601], [2.84303, 2.858633, 4.209216], [2.8615, 2.861424, 12.62893], [2.880664, 2.867004, 21.054544], [2.8682, 5.721043, 2.09393], [2.861519, 5.722936, 10.524109], [2.861566, 5.738654, 18.961517], [5.740639, 2.840997, 2.137206], [5.722925, 2.861436, 10.524109], [5.75091, 2.896863, 18.920376], [2.86333, 5.71268, 6.313343], [2.861481, 5.722911, 14.733752], [-0.022813, 2.841029, 6.319791], [7.5e-05, 2.861411, 14.733752], [-0.013222, 2.88817, 23.10077], [1.197722, 1.644232, 24.937526], [1.243903, 1.615634, 32.979121], [1.244078, 1.617071, 41.067083], [4.069584, 1.187603, 25.383621], [4.105403, 1.245586, 33.550799], [4.105659, 1.245681, 41.640334], [4.12174, 1.273312, 0.147036], [1.655902, 4.495133, 24.913535], [1.617597, 4.477134, 32.979121], [1.619279, 4.478744, 41.071108], [4.511231, 4.054266, 25.354824], [4.479097, 4.107086, 33.550799], [4.481123, 4.107264, 41.642032], [4.529551, 4.075046, 0.23388], [0.355722, 0.049201, 27.185563], [0.38416, 0.075952, 35.287344], [0.381248, 0.08263, 43.375111], [2.509054, 2.929132, 27.1857], [2.47734, 2.937452, 35.287344], [2.483295, 2.933561, 43.37673], [1.238674, 1.613285, 29.483559], [1.243903, 1.615634, 37.595568], [1.238351, 1.625682, 45.686207], [4.097458, 1.227271, 28.928996], [4.105403, 1.245586, 37.023889], [4.096733, 1.235493, 45.142453], [1.625082, 4.474881, 29.491283], [1.617597, 4.477134, 37.595568], [1.635161, 4.492639, 45.668626], [4.490059, 4.087983, 28.931787], [4.479097, 4.107086, 37.023889], [4.490313, 4.098233, 45.126786], [5.487088, 5.728497, 23.121283], [5.343063, 5.643634, 31.238913], [5.33884, 5.646768, 39.332113], [5.417075, 5.657189, 47.420051], [3.242348, 2.779531, 31.239042], [3.24566, 2.785268, 39.332113], [3.202389, 2.820207, 47.424153], [0.014355, 5.700044, 25.155782], [0.0, 5.72286, 33.26496], [0.000485, 5.724051, 41.353389], [2.85113, 2.833966, 25.155904], [2.8615, 2.86136, 33.26496], [2.86264, 2.861717, 41.354597], [2.88587, 2.890474, 0.029437], [-0.002603, 5.713803, 29.212928], [0.0, 5.72286, 37.309729], [0.008377, 5.719571, 45.396341], [2.866478, 2.852988, 29.212895], [2.8615, 2.86136, 37.309729], [2.859641, 2.864341, 45.401257], [2.885715, 5.558852, 27.179595], [2.892675, 5.571469, 35.287344], [2.894763, 5.572156, 43.380361], [5.700483, 2.700202, 27.169643], [5.691825, 2.709969, 35.287344], [5.693797, 2.71019, 43.380465], [2.893567, 0.035028, 23.140437], [2.830285, 0.147008, 31.237386], [2.830325, 0.151251, 39.332113], [2.860399, 0.148259, 47.414168], [0.033109, 3.008164, 31.234885], [0.031175, 3.012751, 39.332113], [0.024235, 2.988744, 47.450911]]}}, "run_times": ["r²SCAN relaxation of a strained layer in the DFT code, 4 runs (20 atoms): 24 to 65 s each on 16 vCPUs (AMD EPYC).", "r²SCAN bands and permittivity of a strained layer in the DFT code, 2 runs (20 atoms): 63 to 258 s each on 16 vCPUs (AMD EPYC, Intel Xeon).", "r²SCAN, HSE06, dielectric-dependent hybrid and spin–orbit levels of a strained layer in the DFT code, 2 runs (20 atoms): 184 to 205 s each on 16 vCPUs (AMD EPYC, Intel Xeon).", "r²SCAN relaxation of the superlattice (120 atoms): 569 s on 16 vCPUs (Intel Xeon)."]}